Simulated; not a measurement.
{"formula": "BaAu2Zn9", "space_group": "I4_1/amd", "property": "Bader charges", "method": {"name": "r²SCAN, with Bader's analysis of the density", "program": "our DFT code", "known_error": "In our tests on over 100 crystals, our DFT code's and VASP's mean charges of an element differed by 0.01 e in the median, and by about 0.3 e at most, in perchlorates, where our DFT code's match a calculation with all the electrons."}, "notes": ["Sites are numbered by element in the order of the structure's list, and are given only where an element's atoms differ by 0.05 e or more.", "A Bader charge is not an oxidation state: in a salt it's usually smaller, and in an alloy it also counts how the atoms share the space.", "Our own script averages the atoms' charges, and gives any maximum of the density on a bond between two like atoms of a non-metal or metalloid to those atoms.", "Electrons between the atoms, as in an electride, count as an atom's unless the density has a maximum there.", "The values leave out spin–orbit coupling."], "structure": {"origin_choice": 2, "cell": {"a": 10.881, "c": 6.98}, "sites": [["Ba", "4a", 0, 0.75, 0.125], ["Au", "8d", 0, 0, 0.5], ["Zn", "4b", 0, 0.25, 0.375], ["Zn", "32i", 0.1247, 0.0404, 0.1824]], "relaxed_in": "r²SCAN", "starting_structure": "a calculated one from the Alexandria database"}, "values": {"mean_charges_e": {"Ba": 1.19, "Au": -1.06, "Zn": 0.1}, "charges_of_unlike_sites_e": {"Zn1": 0.28, "Zn2": 0.08}, "mean_basin_volumes_Å3": {"Ba": 24.8, "Au": 22.5, "Zn": 15.2}}, "ground_state": {"method": "r²SCAN", "program": "our DFT code", "energy_above_hull_meV_per_atom": 23, "magnetic_order": "none"}, "run_times": {"this_property": ["Our DFT code, r²SCAN single point with Bader charges (24 atoms, 256 k-points): 19 s on 16 vCPUs (AMD EPYC)."]}}